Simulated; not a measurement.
{"series": "XPS lines: the dangling bond left at site 123 in a stack of SiO₂ on Si(110), and in stacks of the same bonding, by the channel's share of Ge", "what_changes": "the channel's share of Ge. The atom with the hole differs too, as each member says", "about": "These values are gathered from the members' own records, and the series may have further members that aren't given here. A pair of members is compared in the methods that have both. The methods disagree on it if two put it in opposite orders, each by more than any stated margin, and it's otherwise too close to tell if one is within that margin. Signs are counted likewise. A percentage is null where the mean size is within the margin. Agreement between methods doesn't show that they're right.", "quantities": [{"quantity": "the change that the defect makes in an atom's O 1s binding energy, in eV, with the defect in charge 0", "methods_and_checks": [{"for": ["0%: a dangling bond on Si, backed by two O and one Si (built at H123), 1.4 Å into the amorphous SiO₂ from interface 1: O228, 1.6 Å from the defect's centre, with bonds to two Si"], "about": "XPS binding energies by ΔSCF in VASP 6.6.1, with plane waves to 420 eV and PAW potentials, in the screened hybrid HSE06, the meta-GGA r²SCAN and the GGA PBEsol, each self-consistent. A binding energy is the total energy with one core electron taken from one atom, less the ground state's, with the atoms held. The valence electrons relax about the hole. The hole is spherical and has no spin, and the other core electrons are frozen, so there are no multiplets, spin–orbit splittings, satellites or widths. The structures were relaxed beforehand in our DFT code's HSE06. The runs have the one k-point (¼, ¼, ¼). The electron leaves the cell, and the hole's periodic images are removed by this study's own solution of Komsa and Pasquarello's model, with the layers' calculated optical permittivities. That leaves a lone hole at its nearest interface, with the thick layer on each side going on for ever, and with any layer of under 8.5 Å between them as it is. No layer has free carriers. The defect has the lowest form that a search found near its site, from starts that were built by rule or proposed by learned potentials. It's named as it was built, and its bonds show what it became. Only a few of the added and near atoms have a hole. Most near ones were picked for a bond to an added atom or for the largest change of their potential in our DFT code, so they aren't typical. Each charge has the spin that a search for lower electronic states found in our DFT code, and keeps it with the hole. Of the charges that stayed at the defect, those given are up to three that HSE06 has lowest as the Fermi level crosses the gap of Si, with the one at its top, and the neutral one of a bare O vacancy. None under −4 was tried, and those over +4 only for some impurities and added protons. The defect's own images are removed by that model too, with static permittivities, and its cell is lined up with the clean stack at the far atoms. Each binding energy is calculated as a difference from the same line in a gas, and put on an absolute scale by the measured O 1s at 539.9 eV in H₂O (as given in Huang, J. Chem. Theory Comput., 20, 7990, 2024). A shift uses no measured value. The valence edge of Si is its bulk's, at the layer's middle in the clean stack, in each functional's own bands, and a crystal's includes spin–orbit coupling. Its distance from this cell's last filled level is our DFT code's, with r²SCAN's for PBEsol. A measurement from the Fermi level is higher by that level's height over the edge. Against measurements, this study's HSE06 values (r²SCAN's at metals) were off on average by 0.32 eV (28.4%) in 55 shifts of atoms at interfaces or defects (with the right sign in 50 of the 51 of 0.3 eV or more), 0.33 eV (12.1%) in 16 shifts between layers (with the right sign in 16 of the 16 of 0.3 eV or more) and 0.42 eV (42% of a typical shift of 1 eV) in 38 lines counted from another element's or from a metal's Fermi level. Our marks are 25% with nine right signs in ten for each of the first two groups, and 0.5 eV for the third. By those, the first misses. Without GeO₂'s values, whose miss led us to change Ge's PAW file, the first group was 0.29 eV (26.6%) off, and the first misses. 49 more measured values have no calculated one. A measured peak's assignment to a bonding is itself often inferred, and some were measured on another shell, as Ga's and Ge's 3d. Of the shifts in the first two groups, O's 12 were 0.50 eV (32.1%) off. As a test of the frozen core, HSE06's shifts between gas molecules were set against all-electron ΔSCF in PySCF: O 1s was, on average over 15 shifts, 0.02 eV (1%) off. Each value is one atom's, in one small model, and atoms of one bonding differ by a few tenths of an eV in a glass. The core is frozen but for the hole."}, {"for": ["25%: a dangling bond on Si, backed by two O and one Si (built at H123), 1.4 Å into the amorphous SiO₂ from interface 1: O228, 1.6 Å from the defect's centre, with bonds to two Si"], "about": "XPS binding energies by ΔSCF in VASP 6.6.1, with plane waves to 420 eV and PAW potentials, in the screened hybrid HSE06, the meta-GGA r²SCAN and the GGA PBEsol, each self-consistent. A binding energy is the total energy with one core electron taken from one atom, less the ground state's, with the atoms held. The valence electrons relax about the hole. The hole is spherical and has no spin, and the other core electrons are frozen, so there are no multiplets, spin–orbit splittings, satellites or widths. The structures were relaxed beforehand in our DFT code's HSE06. The runs have the one k-point (¼, ¼, ¼). The electron leaves the cell, and the hole's periodic images are removed by this study's own solution of Komsa and Pasquarello's model, with the layers' calculated optical permittivities. That leaves a lone hole at its nearest interface, with the thick layer on each side going on for ever, and with any layer of under 8.5 Å between them as it is. No layer has free carriers. The defect has the lowest form that a search found near its site, from starts that were built by rule or proposed by learned potentials. It's named as it was built, and its bonds show what it became. Only a few of the added and near atoms have a hole. Most near ones were picked for a bond to an added atom or for the largest change of their potential in our DFT code, so they aren't typical. Each charge has the spin that a search for lower electronic states found in our DFT code, and keeps it with the hole. Of the charges that stayed at the defect, those given are up to three that HSE06 has lowest as the Fermi level crosses the gap of Si₀.₇₅Ge₀.₂₅, with the one at its top, and the neutral one of a bare O vacancy. None under −4 was tried, and those over +4 only for some impurities and added protons. The defect's own images are removed by that model too, with static permittivities, and its cell is lined up with the clean stack at the far atoms. Each binding energy is calculated as a difference from the same line in a gas, and put on an absolute scale by the measured O 1s at 539.9 eV in H₂O (as given in Huang, J. Chem. Theory Comput., 20, 7990, 2024). A shift uses no measured value. The valence edge of Si₀.₇₅Ge₀.₂₅ is its bulk's, at the layer's middle in the clean stack, in each functional's own bands, and a crystal's includes spin–orbit coupling. Its distance from this cell's last filled level is our DFT code's, with r²SCAN's for PBEsol. A measurement from the Fermi level is higher by that level's height over the edge. Against measurements, this study's HSE06 values (r²SCAN's at metals) were off on average by 0.32 eV (28.4%) in 55 shifts of atoms at interfaces or defects (with the right sign in 50 of the 51 of 0.3 eV or more), 0.33 eV (12.1%) in 16 shifts between layers (with the right sign in 16 of the 16 of 0.3 eV or more) and 0.42 eV (42% of a typical shift of 1 eV) in 38 lines counted from another element's or from a metal's Fermi level. Our marks are 25% with nine right signs in ten for each of the first two groups, and 0.5 eV for the third. By those, the first misses. Without GeO₂'s values, whose miss led us to change Ge's PAW file, the first group was 0.29 eV (26.6%) off, and the first misses. 49 more measured values have no calculated one. A measured peak's assignment to a bonding is itself often inferred, and some were measured on another shell, as Ga's and Ge's 3d. Of the shifts in the first two groups, O's 12 were 0.50 eV (32.1%) off. As a test of the frozen core, HSE06's shifts between gas molecules were set against all-electron ΔSCF in PySCF: O 1s was, on average over 15 shifts, 0.02 eV (1%) off. Each value is one atom's, in one small model, and atoms of one bonding differ by a few tenths of an eV in a glass. The core is frozen but for the hole."}], "members": [{"member": "0%: a dangling bond on Si, backed by two O and one Si (built at H123), 1.4 Å into the amorphous SiO₂ from interface 1: O228, 1.6 Å from the defect's centre, with bonds to two Si", "HSE06": -0.09, "r²SCAN": -0.09, "PBEsol": -0.1}, {"member": "25%: a dangling bond on Si, backed by two O and one Si (built at H123), 1.4 Å into the amorphous SiO₂ from interface 1: O228, 1.6 Å from the defect's centre, with bonds to two Si", "HSE06": -0.09, "r²SCAN": -0.09}], "agreement": {"margin": 0.1, "all methods": {"on_each_member's_sign": {"agree": 0, "disagree": 0, "too_close_to_tell": 2}, "on_each_pair's_order": {"agree": 0, "disagree": 0, "too_close_to_tell": 1}}, "r²SCAN against HSE06": {"on_each_member's_sign": {"agree": 0, "disagree": 0, "too_close_to_tell": 2}, "on_each_pair's_order": {"agree": 0, "disagree": 0, "too_close_to_tell": 1}, "mean_difference": 0.0, "mean_absolute_difference_as_percent_of_the_mean_size": null, "mean_absolute_difference_in_changes_between_members_as_percent_of_their_mean_size": null}}}]}